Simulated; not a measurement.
{"formula": "Ce4S2Cl3", "space_group": "P-3m1", "property": "a calculation that gave no result", "of": {"calculation": "relaxation and ground state"}, "method": {"name": "r²SCAN+rVV10", "program": "dft"}, "structure": {"cell": {"a": 4.028, "c": 16.433}, "sites": [["Ce", "2c", 0, 0, 0.2951], ["Ce", "2d", "1/3", "2/3", 0.1064], ["S", "2d", "1/3", "2/3", 0.7989], ["Cl", "1a", 0, 0, 0], ["Cl", "2d", "1/3", "2/3", 0.3987]], "relaxed_in": null, "starting_structure": "a calculated one from the Alexandria database"}, "notes_on_the_results": {"notes": ["The electrons settled in another state when the bands were calculated."]}, "run_times": {"relaxation_and_ground_state": ["The learned potential PET-MAD, first guess at the structure, which DFT may not use (9 atoms): 11 s on 4 vCPUs (AMD EPYC).", "r²SCAN+rVV10 single point, 2 runs (9 atoms, spin-polarised): 2.4 min (98 k-points, light settings) and 6.4 min (72 k-points) on 4 vCPUs (Intel Xeon).", "r²SCAN+rVV10 single point, 24 runs (spin-polarised, light settings): from 25 s (9 atoms, 300 k-points) to 8.6 min (18 atoms, 150 k-points) on 16 vCPUs, summing to 75 min.", "r²SCAN+rVV10 single point (18 atoms, 192 k-points, spin-polarised): 17 min on 32 vCPUs (Intel Xeon).", "r²SCAN+rVV10 relaxation, 3 runs (9 atoms, spin-polarised): from 98 s (225 k-points, 8 steps) to 7.6 min (200 k-points, 8 steps) on 16 vCPUs, summing to 16 min.", "r²SCAN+rVV10 relaxation, 4 runs (spin-polarised): from 22 min (9 atoms, 384 k-points, 5 steps) to 61 min (18 atoms, 96 k-points, 11 steps) on 32 vCPUs (Intel Xeon), summing to 2.9 h.", "r²SCAN+rVV10 single point (9 atoms, 225 k-points, light settings): 13 s on 4 vCPUs (Intel Xeon).", "r²SCAN+rVV10 single point, stopped by an error (18 atoms, 150 k-points, spin-polarised, light settings): 5.4 min on 16 vCPUs (Intel Xeon).", "r²SCAN+rVV10 relaxation, with its SCF unconverged, 4 runs (spin-polarised): from 6.3 min (18 atoms, 192 k-points) to 11 min (18 atoms, 96 k-points) on 16 vCPUs, summing to 33 min.", "r²SCAN+rVV10 single point with band energies, 4 runs (18 atoms, 192 k-points, bands at 148 k-points, spin-polarised): 25 to 55 min each on 16 vCPUs (Intel Xeon), summing to 2.5 h.", "r²SCAN+rVV10 single point with band energies (18 atoms, 192 k-points, bands at 148 k-points, spin-polarised): 57 min on 32 vCPUs (Intel Xeon).", "Together these used 206 vCPU-hours."]}}